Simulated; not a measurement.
{"formula": "BiAlO4", "space_group": "Cmmm", "property": "infrared spectrum", "method": {"name": "r²SCAN, from the harmonic vibrations at Γ and the Born charges", "program": "dft", "known_error": "In our tests of r²SCAN on 200 measured infrared and Raman lines of 41 crystals, half of the frequencies were within 1.6% and nine in ten within 7%, soft ones worst, but no intensity was compared with a measurement."}, "notes": ["By symmetry, the optical modes are 2Ag + 2B1g + B2g + B3g, seen in Raman spectra alone; and 3B1u + 3B2u + 3B3u, seen in infrared spectra alone.", "Only a few kinds of bond are examined in naming a mode's motion, so it may also stretch others.", "The lines are at their harmonic, transverse frequencies. Stability away from Γ wasn't calculated. Intensities are areas, averaged over directions and for a mole of the formula as it's written. A relative one has the largest as 100, and is null where symmetry forbids the line. Brackets give the direction of the field that is absorbed. Only the main shares of the kinetic energy are given.", "The values leave out spin–orbit coupling."], "caution": "The crystal's structure or ground state is in some doubt; see the notes after the results.", "values": {"infrared_active_lines": 9, "strongest_line_cm-1": 414, "its_intensity_km_per_mol": 1702, "total_intensity_km_per_mol": 5117, "highest_polar_longitudinal_frequency_cm-1": 754, "lines": [{"frequency_cm-1": 127, "symmetry": "B1g", "relative_intensity": null, "raman_active": true, "kinetic_energy": "O 100%"}, {"frequency_cm-1": 191, "symmetry": "B1u (∥ c)", "relative_intensity": 2, "raman_active": false, "kinetic_energy": "Al 52%, O 25%, Bi 23%"}, {"frequency_cm-1": 223, "symmetry": "B3u (∥ a)", "relative_intensity": 30, "raman_active": false, "kinetic_energy": "O 86%"}, {"frequency_cm-1": 259, "symmetry": "B2u (∥ b)", "relative_intensity": 18, "raman_active": false, "kinetic_energy": "O 77%, Bi 21%"}, {"frequency_cm-1": 369, "symmetry": "B2g", "relative_intensity": null, "raman_active": true, "kinetic_energy": "O 100%", "motion": "stretches Al–O"}, {"frequency_cm-1": 388, "symmetry": "B3u (∥ a)", "relative_intensity": 3, "raman_active": false, "kinetic_energy": "Al 78%, Bi 17%"}, {"frequency_cm-1": 392, "symmetry": "B1g", "relative_intensity": null, "raman_active": true, "kinetic_energy": "O 100%"}, {"frequency_cm-1": 414, "symmetry": "B1u (∥ c)", "relative_intensity": 100, "raman_active": false, "kinetic_energy": "O 59%, Al 37%", "motion": "stretches Al–O"}, {"frequency_cm-1": 427, "symmetry": "B2u (∥ b)", "relative_intensity": 30, "raman_active": false, "kinetic_energy": "Al 84%", "motion": "stretches Al–O"}, {"frequency_cm-1": 515, "symmetry": "B3g", "relative_intensity": null, "raman_active": true, "kinetic_energy": "O 100%"}, {"frequency_cm-1": 545, "symmetry": "B1u (∥ c)", "relative_intensity": 5, "raman_active": false, "kinetic_energy": "O 95%"}, {"frequency_cm-1": 555, "symmetry": "B3u (∥ a)", "relative_intensity": 69, "raman_active": false, "kinetic_energy": "O 88%", "motion": "stretches Al–O"}, {"frequency_cm-1": 618, "symmetry": "B2u (∥ b)", "relative_intensity": 44, "raman_active": false, "kinetic_energy": "O 91%", "motion": "stretches Al–O"}, {"frequency_cm-1": 621, "symmetry": "Ag", "relative_intensity": null, "raman_active": true, "kinetic_energy": "O 100%", "motion": "stretches Al–O"}, {"frequency_cm-1": 722, "symmetry": "Ag", "relative_intensity": null, "raman_active": true, "kinetic_energy": "O 100%", "motion": "stretches Al–O"}]}, "structure": {"cell": {"a": 6.465, "b": 6.555, "c": 3.16}, "sites": [["Bi", "2a", 0, 0, 0], ["Al", "2c", 0.5, 0, 0.5], ["O", "4g", 0.3194, 0, 0], ["O", "4j", 0, 0.2118, 0.5]], "relaxed_in": "r²SCAN", "starting_structure": "a calculated one from the Alexandria database"}, "ground_state": {"method": "r²SCAN", "program": "dft", "energy_above_hull_meV_per_atom": 104, "magnetic_order": "none"}, "notes_on_the_results": {"notes": ["The Born charges, as means over directions and each element's atoms, are 4.72 for Bi, 3.59 for Al and −2.08 for O. A line's dipole needn't follow from the mean Born charges, since their principal values run from 3.57 to 5.84 for Bi and from −2.86 to −1.25 for O.", "The remaining notes are on the crystal's structure and ground state.", "In r²SCAN, a gap as narrow as this crystal's is often half the real one, or less."]}, "run_times": {"this_property": ["r²SCAN DFPT Γ-point phonons, permittivity and Born charges with their ground state (6 atoms, 512 k-points, further k-points of its own for the field's response): 73 s on 16 vCPUs (Intel Xeon)."]}}